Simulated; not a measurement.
{"formula": "Sn2Sb2Te4S", "space_group": "P-3m1", "property": "one free layer's structure and bands, and the energy to peel it off the crystal", "method": {"name": "r²SCAN+rVV10, with HSE06 for the gap that is marked so", "program": "dft", "known_error": "In our tests its exfoliation energies lay within the wide scatter of measurements for three crystals and 35% under the one measurement for a fourth, the gaps of 11 monolayers were on average a fifth narrower than tunnelling spectra give on a substrate (which itself narrows them), and the ionisation energies of three dichalcogenides were within 0.15 eV of the usual values on a substrate, so that with the narrow gaps their affinities came out 0.4 to 0.6 eV too large, while wide-gap BN's ionisation energy was 1.5 eV too small. Those tests were all without HSE06."}, "notes": ["Here k is in the reciprocal vectors of the layer's cell.", "The layer's other figures leave out spin–orbit coupling.", "The shortest contact between the crystal's layers is Te–Te.", "The layer was relaxed with about 14 Å of vacuum between its images, keeping its symmetry, and wasn't tested for distortions or unstable vibrations. Its cell is converged to about 0.3% by its stress, with any steps made between relaxations in fixed cells.", "The space group and the ground state are the bulk crystal's, as are the sizes of the errors in the later notes, though their warnings about the method hold for the layer too.", "The remaining notes are on the crystal's structure and ground state.", "Without spin–orbit coupling, a narrow gap in r²SCAN+rVV10 of a compound of Sb, Te, Hg or Tl can be too wide as well as too narrow.", "With spin–orbit coupling a gap in r²SCAN+rVV10 is usually too narrow, so it needn't be nearer the real one than the gap without."], "caution": "Some of these results are doubtful; see the notes after them.", "values": {"exfoliation_energy_meV_per_Å2": 20.2, "exfoliation_energy_meV_per_atom": 36, "layer_band_gap_eV": 0.57, "layer_gap_is_direct": null, "layer_least_direct_gap_eV": 0.6, "layer_least_direct_gap_at": "Γ", "layer_band_gap_hse06_eV": 0.71, "layer_band_gap_with_spin_orbit_eV": 0.36, "layer_ionisation_energy_eV": 4.76, "layer_electron_affinity_eV": 4.19, "layer_magnetic_order": "none", "layer_thickness_between_outermost_nuclei_Å": 14.33, "layer_strain_when_freed_percent": -0.3, "layer_spacing_in_the_crystal_Å": 17.28, "shortest_contact_between_layers_Å": 3.88}, "structure": {"free_layer": {"layer_group_in_its_standard_setting": "p-3m1", "cell": {"a": 4.277, "b": 4.277, "gamma": 120.0}, "columns": ["element", "x", "y", "height_Å"], "atoms": [["Sn", 0.3333, 0.6667, -1.575], ["Sn", 0.6667, 0.3333, 1.575], ["Sb", 0.0, 0.0, -5.488], ["Sb", 0.0, 0.0, 5.488], ["Te", 0.3333, 0.6667, -7.163], ["Te", 0.6667, 0.3333, -3.471], ["Te", 0.3333, 0.6667, 3.471], ["Te", 0.6667, 0.3333, 7.163], ["S", 0.0, 0.0, 0.0]], "relaxed_in": "r²SCAN+rVV10"}, "bulk_crystal": {"cell": {"a": 4.288, "c": 17.281}, "sites": [["Sn", "2d", "1/3", "2/3", 0.0904], ["Sb", "2c", 0, 0, 0.3161], ["Te", "2d", "1/3", "2/3", 0.4135], ["Te", "2d", "1/3", "2/3", 0.7998], ["S", "1a", 0, 0, 0]], "relaxed_in": "r²SCAN+rVV10", "starting_structure": "a calculated one, made by putting other elements into a structure from the Materials Project or the Crystallography Open Database and relaxing it with the learned potential PET-OMat"}}, "ground_state": {"method": "r²SCAN+rVV10", "program": "dft", "energy_above_hull_meV_per_atom": 29, "magnetic_order": "none"}, "notes_on_the_results": {"notes": ["The layer's gap comes out indirect, with its valence top at a point near k = (0.03, 0.01) and its conduction bottom at Γ, but by under 0.1 eV, too little for the method to settle.", "In HSE06, by the DFT code, at the same positions and without spin–orbit coupling, the layer's gap is 0.71 eV, direct or nearly so. The crystal's gap in HSE06 is 0.34 eV.", "In the DFT code's r²SCAN+rVV10, the layer's gap is 0.36 eV with spin–orbit coupling and 0.57 eV without. The gaps alone don't show whether it has inverted the bands."]}, "run_times": {"this_property": ["r²SCAN+rVV10 single point, 7 runs (9 atoms): from 11 s (49 k-points, cell with vacuum) to 22 s (147 k-points) on 4 vCPUs (AMD EPYC), summing to 1.8 min.", "r²SCAN+rVV10 single point (9 atoms, 147 k-points): 9 s on 16 vCPUs (AMD EPYC).", "r²SCAN+rVV10 relaxation in a fixed cell, 3 runs (9 atoms, 49 k-points, cell with vacuum): from 8 s (5 steps) to 9 s (4 steps) on 16 vCPUs (AMD EPYC), summing to 25 s.", "r²SCAN+rVV10 single point with band energies, 2 runs (9 atoms, 64 k-points, bands at 52 k-points, cell with vacuum): 10 to 12 s each on 16 vCPUs (AMD EPYC).", "r²SCAN+rVV10 single point with band energies, 4 runs (9 atoms, 64 k-points, cell with vacuum): from 17 s (bands at 4 k-points) to 32 s (bands at 21 k-points) on 4 vCPUs (AMD EPYC), summing to 92 s.", "HSE06 single point with band energies, 4 runs (9 atoms): from 37 s (49 k-points, bands at 5 k-points, cell with vacuum) to 55 s (98 k-points, bands at 8 k-points) on 16 vCPUs (AMD EPYC), summing to 3.0 min.", "r²SCAN+rVV10+SOC single point with band energies, 2 runs (9 atoms, 36 k-points, cell with vacuum): 11 s (bands at 11 k-points) and 11 s (with a search for the band edges over many further k-points) on 16 vCPUs (AMD EPYC).", "Together these used 83 vCPU-minutes."]}}